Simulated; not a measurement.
{"material": "NbCrN on CdZnTe₂(001)", "family": "metallic compounds on III–V and II–VI semiconductors", "design": {"semiconductor": "CdZnTe2", "face": "(001)", "contact": "NbCrN"}, "name": "NbCrN on CdZnTe₂(001)", "semiconductor": "CdZnTe2", "semiconductor_face": "(001)", "contact": "NbCrN", "contact_structure": "relaxed from COD 1528599", "contact_space_group": "P4/nmm", "spin": "none, so any magnetic order is left out", "terminating_element": null, "segregated_element": null, "method": "Periodic cells of alternating semiconductor and contact, each with two interfaces and its own orientation of the contact, which takes the strain. The learned potential PET-MAD chose each cell's endings and arrangement. Our DFT code then relaxed all but the semiconductor's middle in r²SCAN (PAW, 480 eV). A barrier joins r²SCAN's Fermi level to the bulk's HSE06 band edges through the electrostatic potential in that middle, with spin–orbit coupling in the valence edge. It and the interface energy are means of the cell's two interfaces. The interface energy is against the bulk semiconductor and the strained contact, whose strain energy is the learned potential's, at the chemical potentials given, which are in the middle of any range that is left free, and against the pure element for any added atoms. That with no reservoir has each cell at the potentials that favour it least, of those that the two crystals allow with the difference between the two mixed elements held as given. A relaxation has settled once its forces are under 0.12 eV/Å and the next step promises under 0.03 eV, or once they are under 0.35 eV/Å and two steps have gained under 0.03 eV.", "check_against_measurements": {"summary": "This method failed its comparison with measurements on such contacts. Against 47 published barriers of cleanly laid contacts on III–V crystals, nearly all pure metals and two on an antimony-covered face, it was 0.30 eV off (root mean square), and 0.19 eV too low on average. The difference between two contacts on one crystal was 0.22 eV off, which is worse than the 0.17 eV of predicting none, though the difference between two semiconductors under one metal did beat that. These compounds, the ordered alloys and interface energies are unchecked. So these values are this method's, and aren't known to be a real contact's.", "properties": {}}, "notes": ["with one cell, the barrier is that of the arrangement found, and another search could give a different one", "every interface is clean and at 0 K; the search lets the outer 3 to 4 Å of each crystal mix, which for a reactive metal can take up most or all of the contact, as that may be only 11 Å thick", "the search is short and can miss the lowest arrangement, and the barriers have no image lowering or band bending", "the k-mesh is shifted to leave out the zone's centre, so states at a band's very edge aren't sampled; a negative barrier means that the Fermi level lies in the band, and its size is rough", "VASP supplied the band edges' small steps from the k-mesh to the true extrema, and the spin–orbit shift", "the two mixed elements' chemical potentials differ as the energies of formation of CdTe and ZnTe do, or as nearly as the contact allows", "CdZnTe₂ is an ordered crystal, which stands for the alloy with equal parts", "a parent compound's calculated gap is 0.2 to 0.4 eV too narrow, so this crystal's is probably narrower than the real alloy's", "the comparison with measurements above has no II–VI crystal; in a separate one, electron barriers on ZnS, ZnTe and CdTe were nearly 0.4 eV too low"], "caution": "Some of these results are doubtful; see the notes after them.", "electron_barrier_eV": 0.35, "hole_barrier_eV": 1.12, "hse06_band_gap_eV": 1.48, "interface_energy_J_per_m2": 0.3, "interface_energy_with_no_reservoir_J_per_m2": 2.31, "values_are": "means over the cells", "cells_without_a_result": 0, "barrier_standard_error_eV": 0.14, "barrier_standard_error_is": "from the 0.14 eV by which such a contact's cells usually scatter", "chemical_potentials_against_the_elements_eV": {"Cd": -0.56, "Zn": -0.56, "Te": -0.56, "Nb": -0.89, "Cr": -0.89, "N": -0.89}, "cells": [{"contact_face": "(001)", "contact_strains_percent": [-1.0, -1.0], "area_angstrom2": 79.8, "formula": "Cd16Cr36N54Nb52Te36Zn16", "electron_barrier_eV": 0.35, "hole_barrier_eV": 1.12, "interface_energy_J_per_m2": 0.3, "k_mesh": [4, 4, 1], "largest_force_eV_per_angstrom": 0.148, "relaxation_settled": true, "thickest_mixed_layer_angstrom": 0.0, "contact_atoms": 142, "contact_atoms_over_3.6_angstrom_from_the_semiconductors": 118, "structure_from_the_learned_potential": {"lattice_angstrom": [[8.936, 0.0, 0.0], [0.0, 8.936, 0.0], [1.471, 4.435, 47.997]], "species": ["Nb", "Nb", "Nb", "Nb", "Nb", "Nb", "Nb", "Nb", "Nb", "N", "N", "N", "N", "N", "N", "N", "N", "N", "Nb", "N", "N", "Nb", "N", "N", "N", "N", "N", "N", "Nb", "Nb", "Nb", "Nb", "N", "Nb", "Nb", "Te", "Te", "Te", "Te", "Cd", "Cd", "Cd", "Cd", "Te", "Te", "Te", "Te", "Zn", "Zn", "Zn", "Zn", "Te", "Te", "Te", "Te", "Cd", "Cd", "Cd", "Cd", "Te", "Te", "Te", "Te", "Zn", "Zn", "Zn", "Zn", "Te", "Te", "Te", "Te", "Cd", "Cd", "Cd", "Cd", "Te", "Te", "Te", "Te", "Zn", "Zn", "Zn", "Zn", "Te", "Te", "Te", "Te", "Cd", "Cd", "Cd", "Cd", "Te", "Te", "Te", "Te", "Zn", "Zn", "Zn", "Zn", "Te", "Te", "Te", "Te", "Nb", "Nb", "N", "Nb", "Nb", "N", "Nb", "Nb", "N", "N", "N", "N", "N", "N", "N", "Nb", "Nb", "N", "N", "N", "N", "N", "N", "N", "N", "N", "Nb", "Nb", "Nb", "Nb", "Nb", "Nb", "Nb", "Nb", "Nb", "Cr", "Cr", "Cr", "Cr", "Cr", "Cr", "Cr", "Cr", "Cr", "Cr", "Cr", "Cr", "Cr", "Cr", "Cr", "Cr", "Cr", "Cr", "Nb", "Nb", "Nb", "Nb", "Nb", "Nb", "Nb", "Nb", "Nb", "N", "N", "N", "N", "N", "N", "N", "N", "N", "N", "N", "N", "N", "N", "N", "N", "N", "N", "Nb", "Nb", "Nb", "Nb", "Nb", "Nb", "Nb", "Nb", "Nb", "Cr", "Cr", "Cr", "Cr", "Cr", "Cr", "Cr", "Cr", "Cr", "Cr", "Cr", "Cr", "Cr", "Cr", "Cr", "Cr", "Cr", "Cr"], "cartesian_positions_angstrom": [[3.024, 0.705, -17.917], [3.023, 3.776, -17.917], [0.025, 6.708, -17.849], [5.994, 0.742, -17.883], [5.992, 3.741, -17.88], [3.05, 6.708, -17.858], [5.922, 6.708, -17.851], [8.915, 0.773, -17.799], [8.915, 3.708, -17.8], [4.485, 2.24, -17.689], [4.498, 8.202, -17.706], [4.497, 5.215, -17.708], [7.445, 2.241, -17.674], [1.54, 2.24, -17.637], [1.515, 8.191, -17.61], [1.515, 5.225, -17.608], [7.457, 8.174, -17.608], [7.457, 5.242, -17.605], [4.576, 2.244, -15.657], [3.05, 0.743, -15.62], [3.05, 3.74, -15.623], [1.37, 2.24, -15.608], [5.896, 3.786, -15.626], [5.902, 0.704, -15.618], [3.154, 6.708, -15.5], [0.033, 0.748, -15.477], [0.034, 3.73, -15.482], [5.891, 6.71, -15.484], [1.568, 8.156, -15.452], [1.567, 5.26, -15.447], [7.457, 8.311, -15.45], [7.468, 5.113, -15.445], [0.004, 6.711, -15.332], [4.48, 5.178, -14.804], [4.48, 8.235, -14.807], [6.512, 4.653, -12.738], [6.511, 8.764, -12.736], [2.426, 8.755, -12.725], [2.421, 4.662, -12.723], [6.652, 2.241, -11.203], [2.276, 2.241, -11.168], [6.692, 6.71, -10.858], [2.262, 6.712, -10.814], [8.925, 2.233, -9.466], [4.469, 2.234, -9.374], [8.932, 6.702, -9.223], [4.486, 6.702, -9.166], [0.001, 0.055, -7.834], [0.001, 4.411, -7.834], [4.47, 0.048, -7.803], [4.469, 4.419, -7.803], [6.702, 8.936, -6.376], [6.702, 4.468, -6.376], [2.234, 0.0, -6.376], [2.234, 4.468, -6.376], [6.702, 6.702, -4.653], [6.702, 2.234, -4.653], [2.234, 6.702, -4.653], [2.234, 2.234, -4.653], [8.936, 6.702, -2.929], [0.0, 2.234, -2.929], [4.468, 6.702, -2.929], [4.468, 2.234, -2.929], [0.0, 0.0, -1.464], [0.0, 4.468, -1.464], [4.468, 0.0, -1.464], [4.468, 4.468, -1.464], [6.702, 8.936, 0.0], [6.702, 4.468, 0.0], [2.234, 0.0, 0.0], [2.234, 4.468, 0.0], [6.702, 6.702, 1.724], [6.702, 2.234, 1.724], [2.234, 6.702, 1.724], [2.234, 2.234, 1.724], [8.936, 6.702, 3.447], [0.0, 2.234, 3.447], [4.468, 6.702, 3.447], [4.468, 2.234, 3.447], [0.0, 0.0, 4.912], [0.0, 4.468, 4.912], [4.468, 0.0, 4.912], [4.468, 4.468, 4.912], [6.702, 8.936, 6.376], [6.702, 4.468, 6.376], [2.234, 0.0, 6.376], [2.234, 4.468, 6.376], [6.626, 6.702, 8.098], [6.634, 2.235, 8.055], [2.324, 6.702, 8.098], [2.316, 2.234, 8.054], [8.941, 2.198, 9.642], [8.941, 6.694, 9.724], [4.473, 2.243, 9.9], [4.473, 6.707, 10.019], [0.005, 4.416, 11.045], [0.007, 8.941, 11.113], [4.473, 4.42, 11.462], [4.471, 0.063, 11.467], [6.909, 4.274, 12.724], [2.035, 4.27, 12.726], [6.881, 0.179, 12.733], [2.062, 0.18, 12.736], [7.41, 2.213, 14.805], [1.533, 2.21, 14.806], [0.005, 6.69, 15.34], [7.334, 8.175, 15.444], [1.601, 8.171, 15.449], [0.005, 0.797, 15.472], [1.449, 5.123, 15.457], [7.489, 5.123, 15.457], [2.978, 6.658, 15.475], [0.004, 3.546, 15.499], [5.963, 6.663, 15.475], [6.008, 0.791, 15.613], [2.934, 0.792, 15.613], [2.975, 3.649, 15.619], [5.966, 3.648, 15.618], [4.472, 5.327, 15.608], [4.47, 2.124, 15.647], [7.474, 8.174, 17.605], [1.469, 8.175, 17.607], [7.454, 5.182, 17.613], [1.488, 5.182, 17.614], [4.472, 5.154, 17.634], [4.471, 8.188, 17.675], [7.446, 2.198, 17.703], [1.496, 2.198, 17.704], [4.471, 2.212, 17.682], [3.004, 6.717, 17.801], [5.937, 6.718, 17.802], [8.938, 0.772, 17.858], [8.938, 3.647, 17.864], [2.972, 0.703, 17.883], [5.969, 0.703, 17.884], [0.003, 6.671, 17.851], [6.005, 3.671, 17.922], [2.936, 3.672, 17.922], [7.456, 2.206, 19.705], [7.458, 8.169, 19.63], [7.453, 5.191, 19.628], [4.472, 2.21, 19.677], [4.472, 8.166, 19.686], [4.472, 5.194, 19.63], [1.489, 2.206, 19.705], [1.486, 8.169, 19.63], [1.49, 5.191, 19.629], [0.005, 0.709, 20.926], [0.005, 6.679, 20.9], [0.005, 3.705, 20.928], [5.964, 0.715, 20.931], [5.964, 6.675, 20.904], [5.959, 3.705, 20.926], [2.982, 0.715, 20.932], [2.982, 6.675, 20.905], [2.986, 3.705, 20.927], [7.45, 2.207, 22.675], [7.454, 8.162, 22.661], [7.452, 5.188, 22.657], [4.47, 2.209, 22.676], [4.47, 8.164, 22.664], [4.47, 5.184, 22.66], [1.496, 2.207, 22.675], [1.492, 8.162, 22.662], [1.494, 5.188, 22.658], [0.006, 0.717, 22.979], [0.006, 6.673, 22.961], [0.006, 3.696, 22.978], [5.961, 0.715, 22.978], [5.96, 6.674, 22.959], [5.963, 3.698, 22.975], [2.981, 0.715, 22.982], [2.983, 6.674, 22.964], [2.98, 3.697, 22.979], [7.45, 2.209, 25.021], [7.452, 8.164, 25.015], [7.452, 5.189, 25.014], [4.47, 2.209, 25.022], [4.469, 8.166, 25.017], [4.469, 5.187, 25.017], [1.494, 2.209, 25.038], [1.492, 8.164, 25.033], [1.493, 5.189, 25.032], [8.942, 0.72, 25.338], [8.94, 6.676, 25.334], [8.942, 3.698, 25.337], [5.96, 0.716, 25.324], [5.958, 6.677, 25.323], [5.96, 3.702, 25.324], [2.98, 0.718, 25.342], [2.983, 6.677, 25.338], [2.98, 3.7, 25.343], [7.462, 2.211, 27.071], [7.455, 8.17, 27.065], [7.455, 5.188, 27.064], [4.465, 2.211, 27.07], [4.465, 8.166, 27.069], [4.465, 5.193, 27.07], [1.491, 2.211, 27.097], [1.495, 8.17, 27.092], [1.495, 5.188, 27.092], [0.002, 0.728, 28.367], [0.007, 6.678, 28.311], [0.002, 3.692, 28.367], [5.965, 0.726, 28.29], [5.961, 6.678, 28.318], [5.965, 3.695, 28.291], [2.98, 0.723, 28.369], [2.978, 6.678, 28.367], [2.98, 3.696, 28.369]]}, "structure_relaxed_in_r2scan": {"lattice_angstrom": [[8.936, 0.0, 0.0], [0.0, 8.936, 0.0], [1.476, 4.441, 47.935]], "species": ["Nb", "Nb", "Nb", "Nb", "Nb", "Nb", "Nb", "Nb", "Nb", "N", "N", "N", "N", "N", "N", "N", "N", "N", "Nb", "N", "N", "Nb", "N", "N", "N", "N", "N", "N", "Nb", "Nb", "Nb", "Nb", "N", "Nb", "Nb", "Te", "Te", "Te", "Te", "Cd", "Cd", "Cd", "Cd", "Te", "Te", "Te", "Te", "Zn", "Zn", "Zn", "Zn", "Te", "Te", "Te", "Te", "Cd", "Cd", "Cd", "Cd", "Te", "Te", "Te", "Te", "Zn", "Zn", "Zn", "Zn", "Te", "Te", "Te", "Te", "Cd", "Cd", "Cd", "Cd", "Te", "Te", "Te", "Te", "Zn", "Zn", "Zn", "Zn", "Te", "Te", "Te", "Te", "Cd", "Cd", "Cd", "Cd", "Te", "Te", "Te", "Te", "Zn", "Zn", "Zn", "Zn", "Te", "Te", "Te", "Te", "Nb", "Nb", "N", "Nb", "Nb", "N", "Nb", "Nb", "N", "N", "N", "N", "N", "N", "N", "Nb", "Nb", "N", "N", "N", "N", "N", "N", "N", "N", "N", "Nb", "Nb", "Nb", "Nb", "Nb", "Nb", "Nb", "Nb", "Nb", "Cr", "Cr", "Cr", "Cr", "Cr", "Cr", "Cr", "Cr", "Cr", "Cr", "Cr", "Cr", "Cr", "Cr", "Cr", "Cr", "Cr", "Cr", "Nb", "Nb", "Nb", "Nb", "Nb", "Nb", "Nb", "Nb", "Nb", "N", "N", "N", "N", "N", "N", "N", "N", "N", "N", "N", "N", "N", "N", "N", "N", "N", "N", "Nb", "Nb", "Nb", "Nb", "Nb", "Nb", "Nb", "Nb", "Nb", "Cr", "Cr", "Cr", "Cr", "Cr", "Cr", "Cr", "Cr", "Cr", "Cr", "Cr", "Cr", "Cr", "Cr", "Cr", "Cr", "Cr", "Cr"], "cartesian_positions_angstrom": [[3.014, 0.671, -17.891], [3.012, 3.808, -17.892], [0.035, 6.707, -17.908], [6.008, 0.744, -17.871], [6.01, 3.735, -17.871], [3.032, 6.708, -17.831], [5.904, 6.708, -17.868], [8.901, 0.789, -17.797], [8.902, 3.691, -17.795], [4.466, 2.24, -17.724], [4.502, 8.204, -17.683], [4.502, 5.21, -17.683], [7.433, 2.239, -17.68], [1.552, 2.239, -17.644], [1.484, 8.193, -17.601], [1.485, 5.222, -17.598], [7.464, 8.153, -17.643], [7.463, 5.262, -17.644], [4.564, 2.239, -15.686], [3.056, 0.735, -15.627], [3.056, 3.743, -15.628], [1.348, 2.241, -15.608], [5.879, 3.792, -15.662], [5.88, 0.687, -15.662], [3.173, 6.706, -15.437], [0.039, 0.734, -15.539], [0.036, 3.743, -15.537], [5.866, 6.707, -15.453], [1.558, 8.124, -15.407], [1.556, 5.29, -15.406], [7.44, 8.263, -15.453], [7.443, 5.15, -15.453], [-0.016, 6.708, -15.443], [4.512, 5.176, -14.842], [4.512, 8.237, -14.84], [6.561, 4.659, -12.747], [6.562, 8.753, -12.746], [2.417, 8.762, -12.73], [2.418, 4.647, -12.73], [6.657, 2.238, -11.265], [2.284, 2.237, -11.175], [6.683, 6.706, -10.872], [2.241, 6.705, -10.849], [8.921, 2.235, -9.462], [4.49, 2.235, -9.381], [8.927, 6.703, -9.216], [4.471, 6.703, -9.175], [-0.0, 0.065, -7.859], [0.0, 4.405, -7.859], [4.468, 0.052, -7.829], [4.468, 4.418, -7.829], [6.702, 8.936, -6.376], [6.702, 4.468, -6.376], [2.234, 0.0, -6.376], [2.234, 4.468, -6.376], [6.702, 6.702, -4.653], [6.702, 2.234, -4.653], [2.234, 6.702, -4.653], [2.234, 2.234, -4.653], [8.936, 6.702, -2.929], [0.0, 2.234, -2.929], [4.468, 6.702, -2.929], [4.468, 2.234, -2.929], [0.0, 0.0, -1.464], [0.0, 4.468, -1.464], [4.468, 0.0, -1.464], [4.468, 4.468, -1.464], [6.702, 8.936, 0.0], [6.702, 4.468, 0.0], [2.234, 0.0, 0.0], [2.234, 4.468, 0.0], [6.702, 6.702, 1.724], [6.702, 2.234, 1.724], [2.234, 6.702, 1.724], [2.234, 2.234, 1.724], [8.936, 6.702, 3.447], [0.0, 2.234, 3.447], [4.468, 6.702, 3.447], [4.468, 2.234, 3.447], [0.0, 0.0, 4.912], [0.0, 4.468, 4.912], [4.468, 0.0, 4.912], [4.468, 4.468, 4.912], [6.702, 8.936, 6.376], [6.702, 4.468, 6.376], [2.234, 0.0, 6.376], [2.234, 4.468, 6.376], [6.626, 6.701, 8.125], [6.633, 2.234, 8.085], [2.311, 6.701, 8.124], [2.304, 2.234, 8.085], [8.936, 2.219, 9.669], [8.936, 6.701, 9.737], [4.468, 2.209, 9.91], [4.468, 6.698, 10.003], [0.001, 4.439, 11.105], [0.001, 8.954, 11.147], [4.468, 4.403, 11.443], [4.469, 0.035, 11.516], [6.878, 4.281, 12.744], [2.059, 4.28, 12.745], [6.878, 0.125, 12.762], [2.06, 0.128, 12.764], [7.405, 2.186, 14.858], [1.533, 2.186, 14.862], [0.002, 6.713, 15.472], [7.376, 8.189, 15.476], [1.562, 8.189, 15.476], [0.002, 0.828, 15.464], [1.419, 5.139, 15.428], [7.518, 5.139, 15.428], [2.966, 6.66, 15.559], [0.001, 3.523, 15.452], [5.97, 6.662, 15.559], [6.02, 0.815, 15.678], [2.917, 0.816, 15.68], [2.966, 3.641, 15.646], [5.972, 3.641, 15.646], [4.47, 5.347, 15.631], [4.47, 2.134, 15.703], [7.492, 8.167, 17.667], [1.447, 8.168, 17.668], [7.451, 5.212, 17.622], [1.486, 5.211, 17.622], [4.47, 5.142, 17.666], [4.469, 8.199, 17.7], [7.44, 2.194, 17.701], [1.498, 2.193, 17.702], [4.468, 2.23, 17.743], [3.018, 6.729, 17.816], [5.919, 6.731, 17.816], [8.936, 0.792, 17.888], [8.937, 3.664, 17.85], [2.974, 0.687, 17.891], [5.965, 0.687, 17.89], [0.002, 6.661, 17.927], [6.038, 3.681, 17.912], [2.901, 3.683, 17.912], [7.454, 2.211, 19.707], [7.466, 8.163, 19.664], [7.455, 5.194, 19.648], [4.469, 2.219, 19.688], [4.469, 8.172, 19.71], [4.469, 5.192, 19.641], [1.485, 2.211, 19.708], [1.472, 8.164, 19.664], [1.483, 5.193, 19.648], [0.002, 0.711, 20.916], [0.002, 6.677, 20.907], [0.002, 3.703, 20.909], [5.964, 0.727, 20.918], [5.962, 6.677, 20.898], [5.955, 3.707, 20.914], [2.974, 0.726, 20.92], [2.975, 6.677, 20.901], [2.982, 3.708, 20.915], [7.47, 2.217, 22.674], [7.43, 8.173, 22.653], [7.444, 5.182, 22.653], [4.463, 2.204, 22.65], [4.47, 8.155, 22.678], [4.47, 5.215, 22.656], [1.474, 2.217, 22.681], [1.507, 8.179, 22.654], [1.492, 5.176, 22.654], [0.0, 0.703, 22.965], [0.005, 6.686, 22.945], [0.0, 3.715, 22.963], [5.957, 0.734, 22.961], [5.971, 6.675, 22.952], [5.947, 3.695, 22.953], [2.982, 0.729, 22.968], [2.963, 6.675, 22.955], [2.992, 3.7, 22.959], [7.466, 2.216, 24.997], [7.434, 8.172, 24.987], [7.443, 5.184, 24.988], [4.463, 2.206, 24.994], [4.469, 8.158, 25.002], [4.469, 5.209, 24.994], [1.478, 2.215, 25.01], [1.503, 8.178, 25.002], [1.494, 5.18, 25.002], [8.934, 0.698, 25.299], [8.94, 6.687, 25.273], [8.935, 3.719, 25.308], [5.955, 0.738, 25.285], [5.975, 6.676, 25.299], [5.943, 3.691, 25.278], [2.985, 0.731, 25.302], [2.958, 6.675, 25.305], [2.997, 3.698, 25.296], [7.459, 2.213, 27.04], [7.444, 8.175, 27.036], [7.446, 5.184, 27.035], [4.468, 2.212, 27.048], [4.463, 8.166, 27.04], [4.463, 5.195, 27.04], [1.492, 2.213, 27.05], [1.495, 8.172, 27.056], [1.493, 5.187, 27.054], [0.008, 0.741, 28.292], [-0.0, 6.68, 28.245], [0.008, 3.683, 28.293], [5.96, 0.728, 28.248], [5.952, 6.68, 28.266], [5.96, 3.697, 28.247], [2.977, 0.731, 28.308], [2.978, 6.68, 28.315], [2.978, 3.695, 28.307]]}}], "notes_on_the_results": {"notes": ["in cell 1 the two interfaces together are rich in the semiconductor's anions, as the search could choose among a face's endings and add atoms; a real contact with fewer to draw on could have another barrier", "the search could add or remove atoms at the chemical potentials given, as if from a reservoir, and the interface energy includes what that gained; had the two crystals been their only source, with pure elements left over or the alloy's proportions shifted, the same cells would give 2.31 J/m², or less if those elements reacted in turn", "along (001) this ordered alloy is a stack of pure planes, and the search tried only three of each face's four endings, so which parent compound's layer meets the contact, and a surplus of up to a plane, may come from that limit or from only a slight preference"]}, "run_times": ["structure search with the learned potential PET-MAD, 3 runs (98 to 210 atoms): 692 to 1,182 s each on 16 vCPUs (AMD EPYC).", "r²SCAN relaxation in our DFT code (210 atoms): 494 s on 60 vCPUs (Intel Xeon).", "r²SCAN single point in our DFT code (210 atoms): 886 s on 60 vCPUs (AMD EPYC)."]}